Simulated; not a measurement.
{"formula": "Cd2SeS", "space_group": "P3m1", "property": "electronic permittivity and Born charges", "method": {"name": "HSE06 perturbation theory, with the ions held, on the structure from r²SCAN+rVV10", "program": "dft", "known_error": "In our tests of HSE06 on 19 crystals without moments, the electronic permittivity was typically 2% from the measured one, and at worst 35% too low."}, "notes": ["The indices and the reflectance, at normal incidence, hold well below the gap and above the vibrations, and the polarisability is by Clausius and Mossotti's relation. A single permittivity is a mean over directions, and the single index and the reflectance follow from the mean electronic permittivity. The principal indices are listed lowest first, and the birefringence is their spread.", "Tensors have x along a and y in the plane of a and b, and a Born tensor is that of the atom at its site's listed position, with a row for each direction of the field. An element's sites are numbered in the structure's order.", "The structure's stability wasn't tested in HSE06.", "The remaining notes are on the crystal's structure and ground state.", "The gap in r²SCAN+rVV10 is typically 20 to 30% too narrow, by our tests."], "caution": "Some of these results are doubtful; see the notes after them.", "structure": {"cell": {"a": 4.228, "c": 6.894}, "sites": [["Cd", "1a", 0, 0, 0], ["Cd", "1b", "1/3", "2/3", 0.4784], ["Se", "1a", 0, 0, 0.6159], ["S", "1b", "1/3", "2/3", 0.1107]], "relaxed_in": "r²SCAN+rVV10", "starting_structure": "a calculated one from the Materials Project"}, "values": {"electronic_permittivity": 5.53, "refractive_index": 2.35, "principal_refractive_indices": [2.347, 2.347, 2.36], "birefringence": 0.014, "reflectance_below_the_gap": 0.163, "electronic_polarisability_Å3_per_formula_unit": 15.3, "electronic_permittivity_tensor": [[5.51, 0, 0], [0, 5.51, 0], [0, 0, 5.57]], "born_charges_e": [{"site": "Cd1", "mean": 2.22, "tensor": [[2.16, 0, 0], [0, 2.16, 0], [0, 0, 2.32]]}, {"site": "Cd2", "mean": 2.15, "tensor": [[2.14, 0, 0], [0, 2.14, 0], [0, 0, 2.17]]}, {"site": "Se", "mean": -2.09, "tensor": [[-2.07, 0, 0], [0, -2.07, 0], [0, 0, -2.13]]}, {"site": "S", "mean": -2.27, "tensor": [[-2.23, 0, 0], [0, -2.23, 0], [0, 0, -2.36]]}]}, "measured": ["Measured on Cd2SeS (alloy, P63mc): refractive index 2.35 (film, transmission)."], "ground_state": {"method": "r²SCAN+rVV10", "program": "dft", "energy_above_hull_meV_per_atom": 7, "magnetic_order": "none"}, "notes_on_the_results": {"notes": ["Where the gap without exact exchange is narrow or closed, as it is here, HSE06's electronic permittivity can be far off."]}, "run_times": {"this_property": ["HSE06 single point (4 atoms, 100 k-points): 32 s on 16 vCPUs (Intel Xeon).", "HSE06 DFPT permittivity and Born charges with their ground state (4 atoms, 100 k-points, 600-point k-mesh for the field's response in a reduced basis, 18-point k-mesh for the exact exchange in that response): 5.1 min on 32 vCPUs (Intel Xeon).", "Together these used 2.9 vCPU-hours."]}}